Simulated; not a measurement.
{"formula": "Zr6In2Al", "space_group": "P-62m", "property": "plasma frequency and Fermi velocity", "method": {"name": "r²SCAN", "program": "The DFT code and BoltzTraP2 26.3.1", "known_error": "In our tests on 28 metals, its plasma frequencies missed the measured ones by 13% in the median and were mostly too high, most of all in the magnets Fe and FeSn, at 1.7 and 2.6 times the measured."}, "notes": ["BoltzTraP2 interpolated the bands from 100 irreducible k-points. The sums over the Fermi surface are at 300 K, without spin–orbit coupling. The plasma frequency is Drude's, unscreened. All electrons are taken to have one mean free path λ, which isn't calculated. Correlations that make electrons heavier are left out."], "caution": "Some of these results are doubtful; see the notes after them.", "structure": {"cell": {"a": 8.06, "c": 3.606}, "sites": [["Zr", "3f", 0.2649, 0, 0], ["Zr", "3g", 0.6148, 0, 0.5], ["In", "2c", "1/3", "2/3", 0], ["Al", "1b", 0, 0, 0.5]], "relaxed_in": "r²SCAN", "starting_structure": "a calculated one from the Alexandria database"}, "values": {"plasma_frequency_eV": 3.59, "rms_fermi_velocity_1e5_m_per_s": 3.45, "resistivity_times_mean_free_path_1e-16_ohm_m2": 13.9, "lowest_plasma_frequency_eV": 1.66, "highest_plasma_frequency_eV": 5.76, "resistivity_times_mean_free_path_along_best_axis_1e-16_ohm_m2": 5.71, "resistivity_times_mean_free_path_along_worst_axis_1e-16_ohm_m2": 48.2}, "ground_state": {"method": "r²SCAN", "program": "dft", "energy_above_hull_meV_per_atom": 79, "magnetic_order": "none"}, "notes_on_the_results": {"notes": ["The plasma frequency is 1.66 eV in the ab plane and 5.76 along c, with a root mean square of 3.59. On their own k-mesh, these sums have 0.94 states per eV and atom at the Fermi level.", "The resistivity times λ is 48.2 × 10⁻¹⁶ Ω m² in the ab plane and 5.71 along c, with a harmonic mean of 13.9.", "Its free electrons move almost only along one direction. Such a metal often opens a gap by a Peierls distortion, which needs a larger cell or less symmetry than the relaxation allows."]}, "run_times": {"this_property": ["r²SCAN single point with band energies, 2 runs (9 atoms, 275 k-points): 20 s (bands at 49 k-points) and 32 s (bands at 100 k-points) on 4 vCPUs (Intel Xeon).", "r²SCAN single point with band energies (9 atoms, 275 k-points, bands at 320 k-points): 14 s on 16 vCPUs (AMD EPYC).", "BoltzTraP2, band interpolation and Boltzmann transport, 2 runs (9 atoms, 10 bands): 3 s (100 irreducible k-points) and 4 s (49 irreducible k-points) on 4 vCPUs (AMD EPYC).", "Together these used 7.7 vCPU-minutes."]}}